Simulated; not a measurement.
{"material": "amorphous Y₀.₈Si₀.₂O₁.₆ on GaN", "family": "amorphous insulators on GaN and silicon carbide", "design": {"channel": "GaN", "host": "Y", "guest": "Si", "share": 0.2, "nitrogen": 0}, "what": "one periodic stack of amorphous Y₀.₈Si₀.₂O₁.₆ and GaN(0001), with two interfaces", "formula": "Ga120Y32H18N120O73Si8", "method": "Quenched from the melt with the learned potential PET-MAD, and partly relaxed in r²SCAN with the channel's inner planes held. The barriers use this stack's line-up, HSE06 edges for the channel, and dielectric-dependent PBE0 edges for the vibrating glass. The channel is two mirrored halves, whose backs are capped with hydrogen and face each other across a gap.", "check_against_measurements": {"summary": "Barriers for holes were compared with 18 photoemission values from three groups, mostly of simple oxides on GaN. A change of insulator within one group's values was 0.63 eV off, against 1.03 eV for predicting no change, but among the metal oxides alone it was hardly better than predicting no change. Barriers for electrons failed the same check (1.6 eV off, no better than no change), and oxynitrides, the interface's own dipole and the other properties are unchecked.", "properties": {"barrier for holes": {"bar": "missed, with an error in a change of 0.63 eV, where 0.5 was allowed and predicting no change gives 1.03", "least_change_taken_as_resolved": "0.65 eV"}}, "failed": {"barrier for electrons": "an error in a change of 1.63 eV, against a bar of 0.50 and 1.60 for predicting no change"}}, "known_limit": "Against 12 measured cases on GaN and SiC, ten of this method's conduction edges were within about 0.8 eV, as often high as low. MgO's was about 3 eV too low, and that of an oxide of Al and Ti 1.5 eV too high. So a change in the barrier for electrons between insulators was no better than predicting none.", "caveats": ["By our own rule, a cell is partly crystallised if its cations' strongest Bragg peak is over half a perfect crystal's. Glassy ones have 0.15 to 0.4 of it, and some lie between.", "The hybrid's gaps of these glasses can miss those of real films by about 2 eV either way. Silica's is 9.9 eV against a measured 8.9 (Afanas'ev and Stesmans, 2000), and MgO's barriers on GaN are 2.3 eV for holes and 0.1 for electrons, against a measured 1.2 and 2.8 (Supardan and colleagues, 2019)."], "quench_ps": 13.8, "partly_crystallised": false, "strongest_bragg_peak_of_the_cations": 0.325, "barriers_ev": {"electrons": 1.153, "holes": 1.962}, "r2scan_gap_at_one_k_point_ev": 2.173, "largest_force_left_ev_angstrom": 0.091, "structure_from_learned_potential": {"lattice_angstrom": [[9.567, 5.524, 0.0], [-9.567, 5.524, 0.0], [0.0, 0.0, 45.37]], "sites_fractional": [["Ga", 0.0055, 0.4996, 0.6166], ["Ga", 0.1732, 0.8409, 0.6193], ["Ga", 0.9989, 0.9958, 0.6197], ["Ga", 0.1696, 0.3299, 0.6203], ["Ga", 0.3326, 0.6681, 0.619], ["Ga", 0.3429, 0.1732, 0.6186], ["Ga", 0.5044, 0.5006, 0.6171], ["Ga", 0.6666, 0.8281, 0.6187], ["Ga", 0.5044, 0.9982, 0.616], ["Ga", 0.6745, 0.3315, 0.6163], ["Ga", 0.8399, 0.6652, 0.618], ["Ga", 0.8385, 0.1677, 0.618], ["N", 0.1693, 0.6721, 0.6041], ["N", 0.3388, 0.0057, 0.6046], ["N", 0.1705, 0.1636, 0.6056], ["N", 0.3346, 0.4983, 0.6052], ["N", 0.5023, 0.8289, 0.6035], ["N", 0.507, 0.3353, 0.6041], ["N", 0.6718, 0.6654, 0.6045], ["N", 0.8335, 0.9969, 0.6048], ["N", 0.6718, 0.1648, 0.6029], ["N", 0.8383, 0.4997, 0.6034], ["N", 0.0042, 0.8341, 0.6042], ["N", 0.006, 0.3323, 0.6039], ["Ga", 0.1674, 0.668, 0.5613], ["Ga", 0.3334, 0.0006, 0.5613], ["Ga", 0.1668, 0.1662, 0.562], ["Ga", 0.3327, 0.4996, 0.5618], ["Ga", 0.5003, 0.832, 0.561], ["Ga", 0.5006, 0.3333, 0.5609], ["Ga", 0.6677, 0.667, 0.5612], ["Ga", 0.8333, 0.9994, 0.5617], ["Ga", 0.6677, 0.1663, 0.5605], ["Ga", 0.8342, 0.5004, 0.5608], ["Ga", 0.001, 0.8338, 0.5615], ["Ga", 0.0009, 0.3329, 0.5611], ["N", 0.0, 0.5, 0.5471], ["N", 0.1667, 0.8333, 0.5471], ["N", 0.0, 0.0, 0.5471], ["N", 0.1667, 0.3333, 0.5471], ["N", 0.3333, 0.6667, 0.5471], ["N", 0.3333, 0.1667, 0.5471], ["N", 0.5, 0.5, 0.5471], ["N", 0.6667, 0.8333, 0.5471], ["N", 0.5, 0.0, 0.5471], ["N", 0.6667, 0.3333, 0.5471], ["N", 0.8333, 0.6667, 0.5471], ["N", 0.8333, 0.1667, 0.5471], ["Ga", 0.0, 0.5, 0.5039], ["Ga", 0.1667, 0.8333, 0.5039], ["Ga", 0.0, 0.0, 0.5039], ["Ga", 0.1667, 0.3333, 0.5039], ["Ga", 0.3333, 0.6667, 0.5039], ["Ga", 0.3333, 0.1667, 0.5039], ["Ga", 0.5, 0.5, 0.5039], ["Ga", 0.6667, 0.8333, 0.5039], ["Ga", 0.5, 0.0, 0.5039], ["Ga", 0.6667, 0.3333, 0.5039], ["Ga", 0.8333, 0.6667, 0.5039], ["Ga", 0.8333, 0.1667, 0.5039], ["N", 0.1667, 0.6667, 0.4898], ["N", 0.3333, 1.0, 0.4898], ["N", 0.1667, 0.1667, 0.4898], ["N", 0.3333, 0.5, 0.4898], ["N", 0.5, 0.8333, 0.4898], ["N", 0.5, 0.3333, 0.4898], ["N", 0.6667, 0.6667, 0.4898], ["N", 0.8333, 1.0, 0.4898], ["N", 0.6667, 0.1667, 0.4898], ["N", 0.8333, 0.5, 0.4898], ["N", 0.0, 0.8333, 0.4898], ["N", 1.0, 0.3333, 0.4898], ["Ga", 0.1667, 0.6667, 0.4467], ["Ga", 0.3333, 1.0, 0.4467], ["Ga", 0.1667, 0.1667, 0.4467], ["Ga", 0.3333, 0.5, 0.4467], ["Ga", 0.5, 0.8333, 0.4467], ["Ga", 0.5, 0.3333, 0.4467], ["Ga", 0.6667, 0.6667, 0.4467], ["Ga", 0.8333, 1.0, 0.4467], ["Ga", 0.6667, 0.1667, 0.4467], ["Ga", 0.8333, 0.5, 0.4467], ["Ga", 0.0, 0.8333, 0.4467], ["Ga", 1.0, 0.3333, 0.4467], ["N", 0.0, 0.5, 0.4326], ["N", 0.1667, 0.8333, 0.4326], ["N", 0.0, 0.0, 0.4326], ["N", 0.1667, 0.3333, 0.4326], ["N", 0.3333, 0.6667, 0.4326], ["N", 0.3333, 0.1667, 0.4326], ["N", 0.5, 0.5, 0.4326], ["N", 0.6667, 0.8333, 0.4326], ["N", 0.5, 0.0, 0.4326], ["N", 0.6667, 0.3333, 0.4326], ["N", 0.8333, 0.6667, 0.4326], ["N", 0.8333, 0.1667, 0.4326], ["Ga", 0.0, 0.5, 0.3894], ["Ga", 0.1667, 0.8333, 0.3894], ["Ga", 0.0, 0.0, 0.3894], ["Ga", 0.1667, 0.3333, 0.3894], ["Ga", 0.3333, 0.6667, 0.3894], ["Ga", 0.3333, 0.1667, 0.3894], ["Ga", 0.5, 0.5, 0.3894], ["Ga", 0.6667, 0.8333, 0.3894], ["Ga", 0.5, 0.0, 0.3894], ["Ga", 0.6667, 0.3333, 0.3894], ["Ga", 0.8333, 0.6667, 0.3894], ["Ga", 0.8333, 0.1667, 0.3894], ["N", 0.1667, 0.6667, 0.3753], ["N", 0.3333, 1.0, 0.3753], ["N", 0.1667, 0.1667, 0.3753], ["N", 0.3333, 0.5, 0.3753], ["N", 0.5, 0.8333, 0.3753], ["N", 0.5, 0.3333, 0.3753], ["N", 0.6667, 0.6667, 0.3753], ["N", 0.8333, 1.0, 0.3753], ["N", 0.6667, 0.1667, 0.3753], ["N", 0.8333, 0.5, 0.3753], ["N", 0.0, 0.8333, 0.3753], ["N", 1.0, 0.3333, 0.3753], ["H", 0.3333, 1.0, 0.3528], ["H", 0.1667, 0.1667, 0.3528], ["H", 0.3333, 0.5, 0.3528], ["H", 0.5, 0.8333, 0.3528], ["H", 0.6667, 0.6667, 0.3528], ["H", 0.6667, 0.1667, 0.3528], ["H", 0.8333, 0.5, 0.3528], ["H", 0.0, 0.8333, 0.3528], ["H", 1.0, 0.3333, 0.3528], ["Ga", 0.9936, 0.4903, 0.0005], ["Ga", 0.1589, 0.8226, 0.9992], ["Ga", 0.0036, 0.9996, 0.9995], ["Ga", 0.1713, 0.3448, 0.0003], ["Ga", 0.3331, 0.674, 0.9995], ["Ga", 0.3302, 0.1694, 0.0], ["Ga", 0.5006, 0.5073, 0.9989], ["Ga", 0.6622, 0.8373, 0.0009], ["Ga", 0.5009, 0.0113, 0.999], ["Ga", 0.6662, 0.3395, 0.0009], ["Ga", 0.8309, 0.6656, 0.9995], ["Ga", 0.8466, 0.1648, 0.9994], ["N", 0.1614, 0.6604, 0.0141], ["N", 0.3269, 0.9983, 0.0128], ["N", 0.165, 0.171, 0.0136], ["N", 0.338, 0.5095, 0.0144], ["N", 0.4985, 0.8422, 0.0143], ["N", 0.4966, 0.3364, 0.0139], ["N", 0.6667, 0.6704, 0.0136], ["N", 0.8358, 0.9963, 0.0144], ["N", 0.6751, 0.1723, 0.0127], ["N", 0.8326, 0.503, 0.0149], ["N", 0.9985, 0.8318, 0.014], ["N", 0.0022, 0.3319, 0.0157], ["Ga", 0.1661, 0.6657, 0.057], ["Ga", 0.3324, 0.9994, 0.0565], ["Ga", 0.1662, 0.1673, 0.0569], ["Ga", 0.3343, 0.5015, 0.0571], ["Ga", 0.4996, 0.8345, 0.0571], ["Ga", 0.4994, 0.334, 0.057], ["Ga", 0.6668, 0.6669, 0.0568], ["Ga", 0.834, 0.9998, 0.0572], ["Ga", 0.6684, 0.1673, 0.0564], ["Ga", 0.8336, 0.5008, 0.0574], ["Ga", 0.9998, 0.833, 0.0569], ["Ga", 0.0002, 0.333, 0.0577], ["N", 0.0, 0.5, 0.0714], ["N", 0.1667, 0.8333, 0.0714], ["N", 0.0, 0.0, 0.0714], ["N", 0.1667, 0.3333, 0.0714], ["N", 0.3333, 0.6667, 0.0714], ["N", 0.3333, 0.1667, 0.0714], ["N", 0.5, 0.5, 0.0714], ["N", 0.6667, 0.8333, 0.0714], ["N", 0.5, 0.0, 0.0714], ["N", 0.6667, 0.3333, 0.0714], ["N", 0.8333, 0.6667, 0.0714], ["N", 0.8333, 0.1667, 0.0714], ["Ga", 0.0, 0.5, 0.1145], ["Ga", 0.1667, 0.8333, 0.1145], ["Ga", 0.0, 0.0, 0.1145], ["Ga", 0.1667, 0.3333, 0.1145], ["Ga", 0.3333, 0.6667, 0.1145], ["Ga", 0.3333, 0.1667, 0.1145], ["Ga", 0.5, 0.5, 0.1145], ["Ga", 0.6667, 0.8333, 0.1145], ["Ga", 0.5, 0.0, 0.1145], ["Ga", 0.6667, 0.3333, 0.1145], ["Ga", 0.8333, 0.6667, 0.1145], ["Ga", 0.8333, 0.1667, 0.1145], ["N", 0.1667, 0.6667, 0.1286], ["N", 0.3333, 1.0, 0.1286], ["N", 0.1667, 0.1667, 0.1286], ["N", 0.3333, 0.5, 0.1286], ["N", 0.5, 0.8333, 0.1286], ["N", 0.5, 0.3333, 0.1286], ["N", 0.6667, 0.6667, 0.1286], ["N", 0.8333, 1.0, 0.1286], ["N", 0.6667, 0.1667, 0.1286], ["N", 0.8333, 0.5, 0.1286], ["N", 0.0, 0.8333, 0.1286], ["N", 1.0, 0.3333, 0.1286], ["Ga", 0.1667, 0.6667, 0.1717], ["Ga", 0.3333, 1.0, 0.1717], ["Ga", 0.1667, 0.1667, 0.1717], ["Ga", 0.3333, 0.5, 0.1717], ["Ga", 0.5, 0.8333, 0.1717], ["Ga", 0.5, 0.3333, 0.1717], ["Ga", 0.6667, 0.6667, 0.1717], ["Ga", 0.8333, 1.0, 0.1717], ["Ga", 0.6667, 0.1667, 0.1717], ["Ga", 0.8333, 0.5, 0.1717], ["Ga", 0.0, 0.8333, 0.1717], ["Ga", 1.0, 0.3333, 0.1717], ["N", 0.0, 0.5, 0.1858], ["N", 0.1667, 0.8333, 0.1858], ["N", 0.0, 0.0, 0.1858], ["N", 0.1667, 0.3333, 0.1858], ["N", 0.3333, 0.6667, 0.1858], ["N", 0.3333, 0.1667, 0.1858], ["N", 0.5, 0.5, 0.1858], ["N", 0.6667, 0.8333, 0.1858], ["N", 0.5, 0.0, 0.1858], ["N", 0.6667, 0.3333, 0.1858], ["N", 0.8333, 0.6667, 0.1858], ["N", 0.8333, 0.1667, 0.1858], ["Ga", 0.0, 0.5, 0.229], ["Ga", 0.1667, 0.8333, 0.229], ["Ga", 0.0, 0.0, 0.229], ["Ga", 0.1667, 0.3333, 0.229], ["Ga", 0.3333, 0.6667, 0.229], ["Ga", 0.3333, 0.1667, 0.229], ["Ga", 0.5, 0.5, 0.229], ["Ga", 0.6667, 0.8333, 0.229], ["Ga", 0.5, 0.0, 0.229], ["Ga", 0.6667, 0.3333, 0.229], ["Ga", 0.8333, 0.6667, 0.229], ["Ga", 0.8333, 0.1667, 0.229], ["N", 0.1667, 0.6667, 0.2431], ["N", 0.3333, 1.0, 0.2431], ["N", 0.1667, 0.1667, 0.2431], ["N", 0.3333, 0.5, 0.2431], ["N", 0.5, 0.8333, 0.2431], ["N", 0.5, 0.3333, 0.2431], ["N", 0.6667, 0.6667, 0.2431], ["N", 0.8333, 1.0, 0.2431], ["N", 0.6667, 0.1667, 0.2431], ["N", 0.8333, 0.5, 0.2431], ["N", 0.0, 0.8333, 0.2431], ["N", 1.0, 0.3333, 0.2431], ["H", 0.3333, 1.0, 0.2656], ["H", 0.1667, 0.1667, 0.2656], ["H", 0.3333, 0.5, 0.2656], ["H", 0.5, 0.8333, 0.2656], ["H", 0.6667, 0.6667, 0.2656], ["H", 0.6667, 0.1667, 0.2656], ["H", 0.8333, 0.5, 0.2656], ["H", 0.0, 0.8333, 0.2656], ["H", 1.0, 0.3333, 0.2656], ["O", 0.3078, 0.9993, 0.7782], ["O", 0.8093, 0.8622, 0.8924], ["O", 0.977, 0.9612, 0.718], ["Y", 0.3489, 0.544, 0.9318], ["O", 0.3145, 0.0803, 0.72], ["O", 0.0234, 0.3869, 0.8416], ["O", 0.8773, 0.1545, 0.9592], ["Y", 0.3679, 0.9394, 0.6925], ["O", 0.0594, 0.6075, 0.7597], ["O", 0.2827, 0.4184, 0.8408], ["O", 0.9971, 0.2044, 0.8922], ["O", 0.6912, 0.3206, 0.6558], ["Y", 0.4888, 0.5441, 0.8173], ["O", 0.6578, 0.0859, 0.9036], ["O", 0.316, 0.1752, 0.9588], ["O", 0.9865, 0.9789, 0.6601], ["O", 0.0176, 0.495, 0.657], ["O", 0.3229, 0.6695, 0.6587], ["O", 0.8028, 0.0646, 0.7238], ["Y", 0.591, 0.2481, 0.8105], ["O", 0.8248, 0.3995, 0.9041], ["Y", 0.1383, 0.8177, 0.8625], ["Y", 0.9625, 0.4906, 0.8084], ["O", 0.5067, 0.9864, 0.6556], ["O", 0.9031, 0.6693, 0.7206], ["Y", 0.238, 0.3781, 0.7523], ["Si", 0.3568, 0.1263, 0.7543], ["O", 0.1772, 0.7195, 0.826], ["O", 0.0655, 0.1807, 0.8241], ["Si", 0.1323, 0.3515, 0.8249], ["Y", 0.6123, 0.5004, 0.7454], ["O", 0.8794, 0.6418, 0.826], ["Y", 0.6227, 0.8038, 0.8653], ["O", 0.3453, 0.7046, 0.9594], ["Y", 0.4861, 0.3414, 0.9351], ["O", 0.9597, 0.0696, 0.7694], ["Y", 0.823, 0.7905, 0.6888], ["O", 0.6375, 0.6815, 0.7201], ["Y", 0.1585, 0.1217, 0.6873], ["O", 0.4981, 0.8345, 0.7113], ["O", 0.1297, 0.7878, 0.9586], ["Y", 0.3159, 0.2592, 0.8665], ["Y", 0.7041, 0.1787, 0.7476], ["O", 0.3111, 0.9127, 0.8973], ["Y", 0.1189, 0.0265, 0.7969], ["O", 0.1435, 0.0626, 0.9001], ["Y", 0.9578, 0.6007, 0.9346], ["O", 0.9485, 0.4421, 0.9617], ["O", 0.3353, 0.7241, 0.7634], ["Y", 0.6741, 0.9964, 0.6811], ["O", 0.696, 0.6732, 0.7874], ["O", 0.6263, 0.6119, 0.8556], ["O", 0.5285, 0.2366, 0.7595], ["Si", 0.8459, 0.7383, 0.8041], ["O", 0.1592, 0.3007, 0.6607], ["O", 0.8473, 0.1695, 0.6588], ["O", 0.187, 0.3808, 0.9606], ["Y", 0.817, 0.8363, 0.9383], ["Y", 0.8514, 0.254, 0.8732], ["Si", 0.9341, 0.6467, 0.7541], ["O", 0.1857, 0.8631, 0.6606], ["O", 0.1998, 0.7597, 0.7164], ["Y", 0.975, 0.0244, 0.8667], ["O", 0.0188, 0.9903, 0.9578], ["O", 0.8277, 0.3562, 0.709], ["O", 0.8094, 0.2608, 0.7891], ["O", 0.6548, 0.3506, 0.9606], ["Y", 0.5561, 0.7741, 0.7553], ["O", 0.7666, 0.3654, 0.8407], ["Y", 0.009, 0.3359, 0.6851], ["O", 0.8919, 0.8908, 0.8184], ["Y", 0.441, 0.632, 0.6879], ["O", 0.9598, 0.6876, 0.8897], ["O", 0.0715, 0.2227, 0.7204], ["O", 0.6559, 0.8506, 0.9602], ["O", 0.8275, 0.6644, 0.9579], ["Y", 0.755, 0.2438, 0.942], ["Si", 0.9479, 0.0729, 0.7344], ["Y", 0.4952, 0.0822, 0.8785], ["O", 0.5937, 0.1388, 0.703], ["O", 0.2674, 0.2007, 0.7654], ["Si", 0.2068, 0.6575, 0.7406], ["O", 0.4726, 0.3346, 0.8265], ["Si", 0.6838, 0.2992, 0.69], ["O", 0.4482, 0.5267, 0.7662], ["Y", 0.0895, 0.1981, 0.9336], ["O", 0.5079, 0.0498, 0.9588], ["O", 0.4964, 0.0477, 0.832], ["Y", 0.0347, 0.6651, 0.6814], ["Y", 0.7591, 0.524, 0.8683], ["O", 0.6235, 0.9813, 0.7743], ["O", 0.5088, 0.4966, 0.6589], ["O", 0.3723, 0.2155, 0.6624], ["Y", 0.8117, 0.0648, 0.8042], ["O", 0.7789, 0.0422, 0.8502], ["O", 0.1732, 0.0165, 0.8428], ["Y", 0.5071, 0.8822, 0.9346], ["O", 0.4754, 0.7273, 0.9009], ["O", 0.2018, 0.5258, 0.7226], ["Si", 0.4598, 0.364, 0.681], ["O", 0.5007, 0.521, 0.9577], ["O", 0.9666, 0.7802, 0.7765], ["Y", 0.379, 0.8515, 0.8054], ["O", 0.1399, 0.4118, 0.7916], ["O", 0.5082, 0.7584, 0.8199], ["O", 0.6592, 0.8074, 0.6607], ["O", 0.8008, 0.5084, 0.7679], ["O", 0.5956, 0.3796, 0.7004], ["O", 0.3745, 0.3892, 0.7074], ["Y", 0.2183, 0.979, 0.9349], ["O", 0.8615, 0.6665, 0.6584], ["O", 0.3146, 0.3567, 0.9083], ["O", 0.504, 0.2759, 0.889]]}, "structure_after_r2scan": {"lattice_angstrom": [[9.567, 5.524, 0.0], [-9.567, 5.524, 0.0], [0.0, 0.0, 45.37]], "sites_fractional": [["Ga", 0.0018, 0.4995, 0.6166], ["Ga", 0.1693, 0.8403, 0.6193], ["Ga", 0.9949, 0.9942, 0.6195], ["Ga", 0.165, 0.3296, 0.6206], ["Ga", 0.3283, 0.6674, 0.619], ["Ga", 0.3387, 0.1733, 0.6189], ["Ga", 0.5006, 0.501, 0.6171], ["Ga", 0.6628, 0.8289, 0.6189], ["Ga", 0.4999, 0.9983, 0.6164], ["Ga", 0.6705, 0.3316, 0.6162], ["Ga", 0.8359, 0.6648, 0.618], ["Ga", 0.8345, 0.1671, 0.6181], ["N", 0.1656, 0.6717, 0.604], ["N", 0.335, 0.006, 0.6047], ["N", 0.1668, 0.1635, 0.6058], ["N", 0.3309, 0.4979, 0.6053], ["N", 0.4987, 0.8294, 0.6037], ["N", 0.5028, 0.3353, 0.6043], ["N", 0.6683, 0.6661, 0.6047], ["N", 0.8301, 0.9969, 0.6049], ["N", 0.668, 0.1646, 0.6031], ["N", 0.8346, 0.4993, 0.6033], ["N", 0.0007, 0.8331, 0.6041], ["N", 0.0022, 0.332, 0.604], ["Ga", 0.1669, 0.668, 0.5613], ["Ga", 0.333, 0.0007, 0.5613], ["Ga", 0.1664, 0.1662, 0.5621], ["Ga", 0.332, 0.4995, 0.5618], ["Ga", 0.4999, 0.8322, 0.5611], ["Ga", 0.5, 0.3333, 0.561], ["Ga", 0.6673, 0.6672, 0.5613], ["Ga", 0.8328, 0.9994, 0.5617], ["Ga", 0.6673, 0.1662, 0.5607], ["Ga", 0.8339, 0.5005, 0.5607], ["Ga", 0.0005, 0.8336, 0.5614], ["Ga", 0.0006, 0.3329, 0.5612], ["N", 0.0, 0.5, 0.5471], ["N", 0.1667, 0.8333, 0.5471], ["N", 0.0, 0.0, 0.5471], ["N", 0.1667, 0.3333, 0.5471], ["N", 0.3333, 0.6667, 0.5471], ["N", 0.3333, 0.1667, 0.5471], ["N", 0.5, 0.5, 0.5471], ["N", 0.6667, 0.8333, 0.5471], ["N", 0.5, 0.0, 0.5471], ["N", 0.6667, 0.3333, 0.5471], ["N", 0.8333, 0.6667, 0.5471], ["N", 0.8333, 0.1667, 0.5471], ["Ga", 0.0, 0.5, 0.5039], ["Ga", 0.1667, 0.8333, 0.5039], ["Ga", 0.0, 0.0, 0.5039], ["Ga", 0.1667, 0.3333, 0.5039], ["Ga", 0.3333, 0.6667, 0.5039], ["Ga", 0.3333, 0.1667, 0.5039], ["Ga", 0.5, 0.5, 0.5039], ["Ga", 0.6667, 0.8333, 0.5039], ["Ga", 0.5, 0.0, 0.5039], ["Ga", 0.6667, 0.3333, 0.5039], ["Ga", 0.8333, 0.6667, 0.5039], ["Ga", 0.8333, 0.1667, 0.5039], ["N", 0.1667, 0.6667, 0.4898], ["N", 0.3333, 1.0, 0.4898], ["N", 0.1667, 0.1667, 0.4898], ["N", 0.3333, 0.5, 0.4898], ["N", 0.5, 0.8333, 0.4898], ["N", 0.5, 0.3333, 0.4898], ["N", 0.6667, 0.6667, 0.4898], ["N", 0.8333, 1.0, 0.4898], ["N", 0.6667, 0.1667, 0.4898], ["N", 0.8333, 0.5, 0.4898], ["N", 0.0, 0.8333, 0.4898], ["N", 1.0, 0.3333, 0.4898], ["Ga", 0.1667, 0.6667, 0.4467], ["Ga", 0.3333, 1.0, 0.4467], ["Ga", 0.1667, 0.1667, 0.4467], ["Ga", 0.3333, 0.5, 0.4467], ["Ga", 0.5, 0.8333, 0.4467], ["Ga", 0.5, 0.3333, 0.4467], ["Ga", 0.6667, 0.6667, 0.4467], ["Ga", 0.8333, 1.0, 0.4467], ["Ga", 0.6667, 0.1667, 0.4467], ["Ga", 0.8333, 0.5, 0.4467], ["Ga", 0.0, 0.8333, 0.4467], ["Ga", 1.0, 0.3333, 0.4467], ["N", 0.0, 0.5, 0.4326], ["N", 0.1667, 0.8333, 0.4326], ["N", 0.0, 0.0, 0.4326], ["N", 0.1667, 0.3333, 0.4326], ["N", 0.3333, 0.6667, 0.4326], ["N", 0.3333, 0.1667, 0.4326], ["N", 0.5, 0.5, 0.4326], ["N", 0.6667, 0.8333, 0.4326], ["N", 0.5, 0.0, 0.4326], ["N", 0.6667, 0.3333, 0.4326], ["N", 0.8333, 0.6667, 0.4326], ["N", 0.8333, 0.1667, 0.4326], ["Ga", 0.0, 0.5, 0.3894], ["Ga", 0.1667, 0.8333, 0.3894], ["Ga", 0.0, 0.0, 0.3894], ["Ga", 0.1667, 0.3333, 0.3894], ["Ga", 0.3333, 0.6667, 0.3894], ["Ga", 0.3333, 0.1667, 0.3894], ["Ga", 0.5, 0.5, 0.3894], ["Ga", 0.6667, 0.8333, 0.3894], ["Ga", 0.5, 0.0, 0.3894], ["Ga", 0.6667, 0.3333, 0.3894], ["Ga", 0.8333, 0.6667, 0.3894], ["Ga", 0.8333, 0.1667, 0.3894], ["N", 0.1667, 0.6667, 0.3753], ["N", 0.3333, 1.0, 0.3753], ["N", 0.1667, 0.1667, 0.3753], ["N", 0.3333, 0.5, 0.3753], ["N", 0.5, 0.8333, 0.3753], ["N", 0.5, 0.3333, 0.3753], ["N", 0.6667, 0.6667, 0.3753], ["N", 0.8333, 1.0, 0.3753], ["N", 0.6667, 0.1667, 0.3753], ["N", 0.8333, 0.5, 0.3753], ["N", 0.0, 0.8333, 0.3753], ["N", 1.0, 0.3333, 0.3753], ["H", 0.3333, 1.0, 0.3528], ["H", 0.1667, 0.1667, 0.3528], ["H", 0.3333, 0.5, 0.3528], ["H", 0.5, 0.8333, 0.3528], ["H", 0.6667, 0.6667, 0.3528], ["H", 0.6667, 0.1667, 0.3528], ["H", 0.8333, 0.5, 0.3528], ["H", 0.0, 0.8333, 0.3528], ["H", 1.0, 0.3333, 0.3528], ["Ga", 0.9924, 0.4888, 0.0001], ["Ga", 0.1579, 0.8203, 0.9991], ["Ga", 0.0014, 0.9988, 0.0009], ["Ga", 0.17, 0.3431, 0.0007], ["Ga", 0.3377, 0.6749, 0.9995], ["Ga", 0.3302, 0.1663, 0.0005], ["Ga", 0.4986, 0.505, 0.9986], ["Ga", 0.669, 0.834, 0.0004], ["Ga", 0.5032, 0.0072, 0.9991], ["Ga", 0.6639, 0.339, 0.0013], ["Ga", 0.8304, 0.6649, 0.9995], ["Ga", 0.8416, 0.1635, 0.0002], ["N", 0.163, 0.6592, 0.0134], ["N", 0.3282, 0.9953, 0.0125], ["N", 0.1662, 0.1707, 0.0139], ["N", 0.337, 0.5078, 0.0143], ["N", 0.5047, 0.841, 0.0141], ["N", 0.4947, 0.3353, 0.0141], ["N", 0.6653, 0.6655, 0.0139], ["N", 0.8355, 0.9973, 0.0151], ["N", 0.6735, 0.1728, 0.0132], ["N", 0.8325, 0.502, 0.0148], ["N", 0.9985, 0.8306, 0.0142], ["N", 0.0006, 0.3307, 0.0155], ["Ga", 0.1662, 0.6654, 0.0567], ["Ga", 0.3325, 0.9988, 0.0565], ["Ga", 0.1665, 0.1676, 0.057], ["Ga", 0.3343, 0.5014, 0.057], ["Ga", 0.5008, 0.8345, 0.0569], ["Ga", 0.4991, 0.3342, 0.0571], ["Ga", 0.6664, 0.6662, 0.0569], ["Ga", 0.8335, 0.9997, 0.0575], ["Ga", 0.6681, 0.1675, 0.0566], ["Ga", 0.8336, 0.5008, 0.0573], ["Ga", 0.9996, 0.8326, 0.0571], ["Ga", 0.0, 0.333, 0.0577], ["N", 0.0, 0.5, 0.0714], ["N", 0.1667, 0.8333, 0.0714], ["N", 0.0, 0.0, 0.0714], ["N", 0.1667, 0.3333, 0.0714], ["N", 0.3333, 0.6667, 0.0714], ["N", 0.3333, 0.1667, 0.0714], ["N", 0.5, 0.5, 0.0714], ["N", 0.6667, 0.8333, 0.0714], ["N", 0.5, 0.0, 0.0714], ["N", 0.6667, 0.3333, 0.0714], ["N", 0.8333, 0.6667, 0.0714], ["N", 0.8333, 0.1667, 0.0714], ["Ga", 0.0, 0.5, 0.1145], ["Ga", 0.1667, 0.8333, 0.1145], ["Ga", 0.0, 0.0, 0.1145], ["Ga", 0.1667, 0.3333, 0.1145], ["Ga", 0.3333, 0.6667, 0.1145], ["Ga", 0.3333, 0.1667, 0.1145], ["Ga", 0.5, 0.5, 0.1145], ["Ga", 0.6667, 0.8333, 0.1145], ["Ga", 0.5, 0.0, 0.1145], ["Ga", 0.6667, 0.3333, 0.1145], ["Ga", 0.8333, 0.6667, 0.1145], ["Ga", 0.8333, 0.1667, 0.1145], ["N", 0.1667, 0.6667, 0.1286], ["N", 0.3333, 1.0, 0.1286], ["N", 0.1667, 0.1667, 0.1286], ["N", 0.3333, 0.5, 0.1286], ["N", 0.5, 0.8333, 0.1286], ["N", 0.5, 0.3333, 0.1286], ["N", 0.6667, 0.6667, 0.1286], ["N", 0.8333, 1.0, 0.1286], ["N", 0.6667, 0.1667, 0.1286], ["N", 0.8333, 0.5, 0.1286], ["N", 0.0, 0.8333, 0.1286], ["N", 1.0, 0.3333, 0.1286], ["Ga", 0.1667, 0.6667, 0.1717], ["Ga", 0.3333, 1.0, 0.1717], ["Ga", 0.1667, 0.1667, 0.1717], ["Ga", 0.3333, 0.5, 0.1717], ["Ga", 0.5, 0.8333, 0.1717], ["Ga", 0.5, 0.3333, 0.1717], ["Ga", 0.6667, 0.6667, 0.1717], ["Ga", 0.8333, 1.0, 0.1717], ["Ga", 0.6667, 0.1667, 0.1717], ["Ga", 0.8333, 0.5, 0.1717], ["Ga", 0.0, 0.8333, 0.1717], ["Ga", 1.0, 0.3333, 0.1717], ["N", 0.0, 0.5, 0.1858], ["N", 0.1667, 0.8333, 0.1858], ["N", 0.0, 0.0, 0.1858], ["N", 0.1667, 0.3333, 0.1858], ["N", 0.3333, 0.6667, 0.1858], ["N", 0.3333, 0.1667, 0.1858], ["N", 0.5, 0.5, 0.1858], ["N", 0.6667, 0.8333, 0.1858], ["N", 0.5, 0.0, 0.1858], ["N", 0.6667, 0.3333, 0.1858], ["N", 0.8333, 0.6667, 0.1858], ["N", 0.8333, 0.1667, 0.1858], ["Ga", 0.0, 0.5, 0.229], ["Ga", 0.1667, 0.8333, 0.229], ["Ga", 0.0, 0.0, 0.229], ["Ga", 0.1667, 0.3333, 0.229], ["Ga", 0.3333, 0.6667, 0.229], ["Ga", 0.3333, 0.1667, 0.229], ["Ga", 0.5, 0.5, 0.229], ["Ga", 0.6667, 0.8333, 0.229], ["Ga", 0.5, 0.0, 0.229], ["Ga", 0.6667, 0.3333, 0.229], ["Ga", 0.8333, 0.6667, 0.229], ["Ga", 0.8333, 0.1667, 0.229], ["N", 0.1667, 0.6667, 0.2431], ["N", 0.3333, 1.0, 0.2431], ["N", 0.1667, 0.1667, 0.2431], ["N", 0.3333, 0.5, 0.2431], ["N", 0.5, 0.8333, 0.2431], ["N", 0.5, 0.3333, 0.2431], ["N", 0.6667, 0.6667, 0.2431], ["N", 0.8333, 1.0, 0.2431], ["N", 0.6667, 0.1667, 0.2431], ["N", 0.8333, 0.5, 0.2431], ["N", 0.0, 0.8333, 0.2431], ["N", 1.0, 0.3333, 0.2431], ["H", 0.3333, 1.0, 0.2656], ["H", 0.1667, 0.1667, 0.2656], ["H", 0.3333, 0.5, 0.2656], ["H", 0.5, 0.8333, 0.2656], ["H", 0.6667, 0.6667, 0.2656], ["H", 0.6667, 0.1667, 0.2656], ["H", 0.8333, 0.5, 0.2656], ["H", 0.0, 0.8333, 0.2656], ["H", 1.0, 0.3333, 0.2656], ["O", 0.278, 0.0007, 0.7796], ["O", 0.7525, 0.8819, 0.8951], ["O", 0.9538, 0.9631, 0.7177], ["Y", 0.333, 0.5385, 0.9314], ["O", 0.293, 0.0808, 0.721], ["O", 0.0041, 0.4013, 0.8421], ["O", 0.8623, 0.1513, 0.9595], ["Y", 0.3541, 0.9438, 0.6928], ["O", 0.0392, 0.6202, 0.7616], ["O", 0.2559, 0.4145, 0.8399], ["O", 0.9737, 0.2132, 0.8924], ["O", 0.6775, 0.3227, 0.6558], ["Y", 0.4609, 0.5473, 0.8163], ["O", 0.6424, 0.092, 0.9031], ["O", 0.3193, 0.1637, 0.9591], ["O", 0.9772, 0.9749, 0.6598], ["O", 0.0065, 0.4949, 0.657], ["O", 0.3118, 0.6663, 0.6586], ["O", 0.791, 0.0802, 0.7241], ["Y", 0.5667, 0.2438, 0.8109], ["O", 0.8057, 0.404, 0.9039], ["Y", 0.0873, 0.8313, 0.8641], ["Y", 0.9346, 0.4983, 0.8092], ["O", 0.4948, 0.9867, 0.656], ["O", 0.8942, 0.6792, 0.7202], ["Y", 0.2144, 0.3825, 0.7527], ["Si", 0.3321, 0.1274, 0.7553], ["O", 0.1382, 0.7343, 0.8282], ["O", 0.0261, 0.1848, 0.8238], ["Si", 0.1041, 0.356, 0.8248], ["Y", 0.5853, 0.5015, 0.7451], ["O", 0.844, 0.6423, 0.8271], ["Y", 0.5818, 0.8019, 0.8639], ["O", 0.3671, 0.7082, 0.9597], ["Y", 0.4742, 0.3343, 0.9346], ["O", 0.9409, 0.0728, 0.7694], ["Y", 0.8101, 0.7895, 0.6886], ["O", 0.624, 0.688, 0.7211], ["Y", 0.1427, 0.1211, 0.6872], ["O", 0.4834, 0.8392, 0.7115], ["O", 0.1226, 0.7831, 0.9583], ["Y", 0.3053, 0.2665, 0.8639], ["Y", 0.6861, 0.1877, 0.7476], ["O", 0.262, 0.9183, 0.8945], ["Y", 0.0936, 0.0336, 0.7979], ["O", 0.0483, 0.9964, 0.9041], ["Y", 0.9444, 0.5926, 0.9339], ["O", 0.9402, 0.4393, 0.9614], ["O", 0.3115, 0.7257, 0.764], ["Y", 0.6616, 0.0004, 0.6818], ["O", 0.6689, 0.6816, 0.7887], ["O", 0.5888, 0.6102, 0.857], ["O", 0.5039, 0.2343, 0.7605], ["Si", 0.8191, 0.7428, 0.8047], ["O", 0.1468, 0.2999, 0.661], ["O", 0.8362, 0.1684, 0.6589], ["O", 0.1754, 0.3748, 0.9606], ["Y", 0.8427, 0.8327, 0.9318], ["Y", 0.8244, 0.2606, 0.8723], ["Si", 0.9124, 0.6547, 0.7543], ["O", 0.1763, 0.8616, 0.6604], ["O", 0.1851, 0.7651, 0.7169], ["Y", 0.9317, 0.0295, 0.8674], ["O", 0.0156, 0.9951, 0.9601], ["O", 0.8145, 0.3614, 0.7088], ["O", 0.7854, 0.2683, 0.7899], ["O", 0.6404, 0.3431, 0.9611], ["Y", 0.5334, 0.7791, 0.7563], ["O", 0.7424, 0.3684, 0.8407], ["Y", 0.9955, 0.3369, 0.6854], ["O", 0.8701, 0.8942, 0.8204], ["Y", 0.4379, 0.6408, 0.6875], ["O", 0.9047, 0.6948, 0.8931], ["O", 0.06, 0.2243, 0.7203], ["O", 0.6857, 0.8373, 0.96], ["O", 0.8247, 0.6588, 0.9585], ["Y", 0.7408, 0.2394, 0.942], ["Si", 0.9309, 0.0779, 0.7342], ["Y", 0.4652, 0.0656, 0.8796], ["O", 0.5784, 0.1435, 0.703], ["O", 0.2468, 0.2062, 0.7665], ["Si", 0.1818, 0.6596, 0.7415], ["O", 0.4604, 0.3459, 0.826], ["Si", 0.6704, 0.3039, 0.69], ["O", 0.4241, 0.531, 0.7661], ["Y", 0.0585, 0.1921, 0.9342], ["O", 0.5286, 0.0388, 0.959], ["O", 0.4636, 0.0443, 0.8328], ["Y", 0.0237, 0.6648, 0.6814], ["Y", 0.7197, 0.5176, 0.8684], ["O", 0.6058, 0.9897, 0.7736], ["O", 0.4992, 0.4992, 0.659], ["O", 0.3599, 0.2176, 0.6633], ["Y", 0.7911, 0.0742, 0.8034], ["O", 0.7454, 0.0474, 0.8488], ["O", 0.1514, 0.0438, 0.845], ["Y", 0.551, 0.8832, 0.9348], ["O", 0.4384, 0.7291, 0.8998], ["O", 0.1643, 0.5214, 0.7243], ["Si", 0.4466, 0.3673, 0.6813], ["O", 0.4838, 0.5087, 0.9571], ["O", 0.939, 0.7847, 0.7773], ["Y", 0.3377, 0.8483, 0.8064], ["O", 0.1166, 0.418, 0.7916], ["O", 0.4696, 0.7548, 0.819], ["O", 0.6481, 0.8104, 0.6611], ["O", 0.7763, 0.5162, 0.7671], ["O", 0.5825, 0.3836, 0.7009], ["O", 0.3664, 0.3992, 0.7079], ["Y", 0.1918, 0.9728, 0.9357], ["O", 0.8514, 0.6658, 0.6585], ["O", 0.2893, 0.3351, 0.9084], ["O", 0.4875, 0.2693, 0.8873]]}, "definitions": "The barrier for holes is the channel's valence edge less the insulator's, and that for electrons is the insulator's conduction edge less the channel's. By our own rule, the glass's valence edge passes over one filled level for every 20 anions, which in oxides usually puts it 0.2 to 0.7 eV under the highest, and with nitrogen can put it further. Its conduction edge passes over up to as many empty levels that are spread over fewer than ten atoms.", "run_times": ["r²SCAN and HSE06 on the channel's crystal (4 atoms): 11 s on 16 vCPUs (Intel Xeon).", "melt, quench and vibrations of the glass with PET-MAD, 6 runs (104 atoms): 2,905 to 3,006 s each on 4 vCPUs (AMD EPYC).", "r²SCAN relaxation of the glass in the DFT code, 6 runs (104 atoms): 149 to 583 s each on 16 vCPUs (AMD EPYC, Intel Xeon).", "levels of the glass in the DFT code, once with HSE06 and twice with dielectric-dependent PBE0, 6 runs (104 atoms): 224 to 432 s each on 16 vCPUs (AMD EPYC, Intel Xeon).", "melt and quench of the insulator on the channel with PET-MAD, 10 runs (281 atoms): 1,035 to 2,093 s each on 16 vCPUs (AMD EPYC).", "r²SCAN relaxation of the stack in the DFT code, 10 runs (371 atoms): 319 to 1,442 s each on 16 vCPUs (AMD EPYC, Intel Xeon)."]}